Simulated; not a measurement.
{"formula": "CuGa3As2Se2", "space_group": "P-4m2", "property": "Seebeck coefficient against doping and temperature", "of": {"carriers": "electrons"}, "method": {"name": "Boltzmann equation at a constant relaxation time, on HSE06's bands with spin–orbit coupling, as our own script fitted them to its levels and r²SCAN's", "program": "The DFT code and BoltzTraP2 26.3.1", "known_error": "In our tests on 16 doped crystals with gaps under 1 eV in r²SCAN, it missed 66 measured coefficients by 20 μV/K in the median, and nine in ten by under 70. Our checks add no k-points between the lines that a note describes, so a value can occasionally be off by several times what they show, above all where many bands cross near an edge, as in a supercell."}, "notes": ["Each mass is that of one parabolic band with as many electrons and the same conductivity or Seebeck coefficient.", "The values without an axis are for grains of all orientations side by side.", "While one sign of carrier conducts, the coefficient depends on how the relaxation time changes with energy, and not on its length. The second set of values has scattering in proportion to the density of states, which in doped crystals missed measurements by more, nearly always falling short, and sometimes had the wrong sign.", "Doping only moves the Fermi level in the static crystal's bands, which is crude at 10²¹ per cm³. Phonon drag and polarons are left out, and whether the crystal can be so doped or so heated isn't calculated.", "The remaining notes are on the crystal's structure and ground state.", "r²SCAN puts Cu's and Ag's filled d levels too high, so such a compound's gap is typically 0.6 to 1.1 eV too narrow, and can close."], "caution": "Some of these results are doubtful; see the notes after them.", "values": {"net_doping_per_cm3": [1e+18, 1e+19, 1e+20, 1e+21], "seebeck_coefficient_microvolt_per_K": {"300 K": [-185, -59, -45, null], "600 K": [-277, -121, -84, null], "900 K": [-354, -189, -121, null]}, "seebeck_coefficient_with_scattering_by_density_of_states_microvolt_per_K": {"300 K": [-137, -24, 2, null], "600 K": [-214, -55, 19, null], "900 K": [-267, -90, 16, null]}, "seebeck_coefficient_by_axis_microvolt_per_K": {"a": {"300 K": [-185, -59, -46, null], "600 K": [-278, -122, -86, null], "900 K": [-355, -192, -126, null]}, "c": {"300 K": [-185, -59, -42, null], "600 K": [-277, -120, -78, null], "900 K": [-351, -185, -111, null]}}, "conductivity_over_relaxation_time_1e18_per_ohm_m_s": {"300 K": [0.3, 2.5, 15, null], "600 K": [0.27, 2.3, 14, null], "900 K": [0.23, 2.0, 13, null]}, "conductivity_over_relaxation_time_by_axis_1e18_per_ohm_m_s": {"a": {"300 K": [0.31, 2.5, 15, null], "600 K": [0.27, 2.3, 15, null], "900 K": [0.24, 2.1, 14, null]}, "c": {"300 K": [0.29, 2.4, 14, null], "600 K": [0.26, 2.2, 13, null], "900 K": [0.22, 1.9, 12, null]}}, "undoped_seebeck_coefficient_microvolt_per_K": {"600 K": -561, "900 K": -382}, "undoped_seebeck_coefficient_with_scattering_by_density_of_states_microvolt_per_K": {"600 K": -763, "900 K": -497}, "undoped_seebeck_coefficient_by_axis_microvolt_per_K": {"a": {"600 K": -538, "900 K": -360}, "c": {"600 K": -612, "900 K": -432}}, "undoped_conductivity_over_relaxation_time_1e18_per_ohm_m_s": {"600 K": 0.00044, "900 K": 0.017}, "undoped_conductivity_over_relaxation_time_by_axis_1e18_per_ohm_m_s": {"a": {"600 K": 0.00046, "900 K": 0.018}, "c": {"600 K": 0.00042, "900 K": 0.016}}, "undoped_carriers_of_each_sign_per_cm3": {"600 K": 1400000000000000.0, "900 K": 6.2e+16}, "fermi_level_above_the_conduction_band_bottom_eV": {"300 K": [0.03, 0.17, 0.46, null], "600 K": [-0.03, 0.15, 0.44, null], "900 K": [-0.11, 0.11, 0.41, null]}, "conductivity_mass_in_electron_masses": {"300 K": [0.093, 0.11, 0.19, null], "600 K": [0.1, 0.12, 0.2, null], "900 K": [0.12, 0.14, 0.21, null]}, "seebeck_mass_in_electron_masses": {"300 K": [0.084, 0.093, 0.32, null], "600 K": [0.091, 0.11, 0.31, null], "900 K": [0.11, 0.14, 0.33, null]}, "highest_power_factor_over_relaxation_time_1e10_W_per_m_K2_s": {"300 K": 3.0, "600 K": 11, "900 K": 24}, "doping_at_that_power_factor_per_cm3": {"300 K": 1e+20, "600 K": 1e+20, "900 K": 2e+20}, "seebeck_coefficient_at_that_power_factor_microvolt_per_K": {"300 K": -41, "600 K": -77, "900 K": -109}, "with_a_coefficient_of_at_least_100_microvolt_per_K": {"highest_power_factor_over_relaxation_time_1e10_W_per_m_K2_s": {"300 K": 1.1, "600 K": 3.7}, "doping_at_that_power_factor_per_cm3": {"300 K": 2e+18, "600 K": 2e+19}, "seebeck_coefficient_at_that_power_factor_microvolt_per_K": {"300 K": -138, "600 K": -100}}, "gap_of_these_bands_eV": 0.91}, "structure": {"cell": {"a": 3.976, "c": 11.282}, "sites": [["Cu", "1a", 0, 0, 0], ["Ga", "1d", 0, 0, 0.5], ["Ga", "2f", 0.5, 0.5, 0.2484], ["As", "2g", 0, 0.5, 0.3737], ["Se", "2g", 0, 0.5, 0.8801]], "relaxed_in": "r²SCAN", "starting_structure": "a calculated one, made by putting other elements into a structure from the Materials Project or the Crystallography Open Database and relaxing it with the learned potential PET-OMat"}, "ground_state": {"method": "r²SCAN", "program": "dft", "energy_above_hull_meV_per_atom": 9, "magnetic_order": "none"}, "notes_on_the_results": {"notes": ["The bands are r²SCAN's, corrected by a fit to HSE06's own levels at 39 k-points. Near the edges the fit misses a point that is left out of it by about 7 meV, on average.", "The bands have a gap of 0.91 eV, against a gap of 0.26 eV in r²SCAN with spin–orbit coupling. HSE06 was made self-consistent on a thin k-mesh, which can widen a narrow gap by about 0.05 eV.", "Within 0.3 eV of their bottom, the conduction bands have minima at Γ (one valley).", "The sums count the calculated bands' states within 1.2 eV of the band edges, with BoltzTraP2's limit on the Fermi function's argument (fd._FD_XMAX) set to 60. For the second set, our script finds the mean squared velocity at each energy in bins of 0.005 meV, on up to eight randomly shifted k-meshes.", "BoltzTraP2 interpolated the bands from 498 k-points that symmetry leaves distinct, and misses further points near the edges by about 1 meV. The crystal's lattice planes lie up to 11.3 Å apart, so each k-point near a band edge was put on a line of 16 across the zone, at right angles to those planes. As a check, the sums were repeated with lines of half as many, and with a Fourier series that is smoother from one line to the next, each time with other random shifts. That changes the given tables of Seebeck coefficients and conductivities by 1% or less, with a coefficient's size taken as at least 86 μV/K and at most 500.", "The undoped values hang on the gap, and the coefficient above all on the assumption that electrons and holes have the same relaxation time. At 600 and 900 K they hold only for a perfect crystal, since a real one's defects can outnumber so few carriers. At 300 K so few carriers cross the gap that they aren't given.", "A null Seebeck coefficient at one doping is where the Fermi level would lie over 0.5 eV beyond the gap, which wasn't calculated.", "The highest power factor is sought among the dopings of 10¹⁷ to 10²¹ per cm³ that give the coefficient the carriers' own sign, and leave the Fermi level within 0.5 eV of the gap. At 300, 600 and 900 K it is still rising at one of those limits. At 300 and 600 K its coefficient is under 100 μV/K in size, so the carriers' own conduction of heat would leave a poor thermoelectric."]}, "run_times": {"this_property": ["r²SCAN+SOC single point with band energies, 7 runs (8 atoms, 100 k-points): from 17 s (bands at 12 k-points) to 2.2 min (bands at 122 k-points) on 16 vCPUs, summing to 7.0 min.", "r²SCAN+SOC single point with band energies, 3 runs (8 atoms, 100 k-points): from 37 s (bands at 7 k-points) to 45 s (bands at 4 k-points) on 4 vCPUs (AMD EPYC), summing to 2.0 min.", "Gaussian-process model of a hybrid's correction to the bands, 3 runs: 1 to 2 s each on 4 vCPUs (AMD EPYC), summing to 4 s.", "HSE06+SOC single point with band energies, 2 runs (8 atoms, 18 k-points, light settings): 2.7 min (bands at 18 k-points) and 2.8 min (bands at 15 k-points) on 16 vCPUs (AMD EPYC).", "BoltzTraP2, band interpolation and Boltzmann transport, 3 runs (8 atoms, 10 bands): from 17 s (307 irreducible k-points) to 32 s (498 irreducible k-points) on 4 vCPUs (AMD EPYC), summing to 66 s.", "BoltzTraP2, band interpolation and search for valleys (8 atoms, 10 bands, 136 irreducible k-points): 10 s on 4 vCPUs (AMD EPYC).", "Together these used 3.6 vCPU-hours."]}}